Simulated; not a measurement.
{"series": "Ions by the loss of X from Hf(NCMe)X4, in the gas", "what_changes": "the ligand X", "about": "These values are gathered from the members' own records, and the series may have further members that aren't given here. A pair of members is compared in the methods that have both. The methods disagree on it if two put it in opposite orders, each by more than any stated margin, and it's otherwise too close to tell if one is within that margin. Signs are counted likewise. A percentage is null where the mean size is within the margin. Agreement between methods doesn't show that they're right.", "quantities": [{"quantity": "the threshold at 0 K of dissociative attachment, with the electron on what is lost, in eV", "methods_and_checks": ["A threshold is the least energy that an electron has to bring for the parts at rest, with no barrier or resonance calculated, and a negative one means that the step gives out energy. Single points in PySCF, in a triple-zeta basis with diffuse functions (quadruple zeta for CCSD(T)), on ωB97X-D3(BJ) structures, with a shared spin–orbit shift and, unless the value is vertical, zero-point energy. A member may never have been made. Each ion has the lowest form that any start reached. Other isomers weren't searched for, and may lie lower. Thresholds of attachment aren't checked against measurements."], "members": [{"member": "e⁻ + HfF4(NCMe) → HfF3(NCMe) + F⁻ (X = F)", "note": "HfF3(NCMe) has 1 further Hf–C contact at a bonding distance (2.35 Å).", "ωB97M-V": 3.1, "PBE0-D3(BJ)": 2.9, "r²SCAN-D4": 2.95, "B2GP-PLYP-D3(BJ)": 3.12, "CCSD(T)": 3.2}, {"member": "e⁻ + HfCl4(NCMe) → HfCl3(NCMe) + Cl⁻ (X = Cl)", "note": "HfCl3(NCMe) has 1 further Hf–C contact at a bonding distance (2.30 Å).", "ωB97M-V": 1.01, "PBE0-D3(BJ)": 0.87, "r²SCAN-D4": 0.84, "B2GP-PLYP-D3(BJ)": 1.14, "CCSD(T)": 1.12}, {"member": "e⁻ + Hf(OMe)4(NCMe) → Hf(OMe)3(NCMe) + OCH3⁻ (X = OMe, methoxo)", "note": "Hf(OMe)3(NCMe) has 1 further Hf–C contact at a bonding distance (2.37 Å).", "ωB97M-V": 2.74, "PBE0-D3(BJ)": 2.51, "r²SCAN-D4": 2.48, "B2GP-PLYP-D3(BJ)": 2.82}], "agreement": {"margin": 0.05, "all methods": {"on_each_member's_sign": {"agree": 3, "disagree": 0}, "on_each_pair's_order": {"agree": 3, "disagree": 0}}, "PBE0-D3(BJ) against ωB97M-V": {"on_each_member's_sign": {"agree": 3, "disagree": 0}, "on_each_pair's_order": {"agree": 3, "disagree": 0}, "mean_difference": -0.19, "mean_absolute_difference_as_percent_of_the_mean_size": 8.3, "mean_absolute_difference_in_changes_between_members_as_percent_of_their_mean_size": 4.3}, "r²SCAN-D4 against ωB97M-V": {"on_each_member's_sign": {"agree": 3, "disagree": 0}, "on_each_pair's_order": {"agree": 3, "disagree": 0}, "mean_difference": -0.193, "mean_absolute_difference_as_percent_of_the_mean_size": 8.5, "mean_absolute_difference_in_changes_between_members_as_percent_of_their_mean_size": 5.3}, "B2GP-PLYP-D3(BJ) against ωB97M-V": {"on_each_member's_sign": {"agree": 3, "disagree": 0}, "on_each_pair's_order": {"agree": 3, "disagree": 0}, "mean_difference": 0.0767, "mean_absolute_difference_as_percent_of_the_mean_size": 3.4, "mean_absolute_difference_in_changes_between_members_as_percent_of_their_mean_size": 5.3}, "CCSD(T) against ωB97M-V": {"on_each_member's_sign": {"agree": 2, "disagree": 0}, "on_each_pair's_order": {"agree": 1, "disagree": 0}, "mean_difference": 0.105, "mean_absolute_difference_as_percent_of_the_mean_size": 5.1, "mean_absolute_difference_in_changes_between_members_as_percent_of_their_mean_size": 0.5}}}, {"quantity": "the threshold at 0 K of dissociative ionisation, in eV", "methods_and_checks": ["A threshold is the least energy that an electron has to bring for the parts at rest, with no barrier or resonance calculated, and a negative one means that the step gives out energy. Single points in PySCF, in a triple-zeta basis with diffuse functions (quadruple zeta for CCSD(T)), on ωB97X-D3(BJ) structures, with a shared spin–orbit shift and, unless the value is vertical, zero-point energy. A member may never have been made. Each ion has the lowest form that any start reached. Other isomers weren't searched for, and may lie lower. The check that follows covers only the members that are marked as within it. On 16 measured thresholds of dissociative ionisation (of halomethanes, three hydrides and three carbonyls), ωB97M-V is off by a mean of 0.25 eV (2.1%), which passes the limit of 3% that was set beforehand, as do its trends."], "members": [{"member": "e⁻ + HfF4(NCMe) → HfF3(NCMe)⁺ + F + 2 e⁻ (X = F)", "ωB97M-V": 12.37, "PBE0-D3(BJ)": 12.19, "r²SCAN-D4": 12.34, "B2GP-PLYP-D3(BJ)": 12.39, "CCSD(T)": 12.47}, {"member": "e⁻ + HfCl4(NCMe) → HfCl3(NCMe)⁺ + Cl + 2 e⁻ (X = Cl)", "ωB97M-V": 10.57, "PBE0-D3(BJ)": 10.48, "r²SCAN-D4": 10.53, "B2GP-PLYP-D3(BJ)": 10.58, "CCSD(T)": 10.61}, {"member": "e⁻ + Hf(OMe)4(NCMe) → Hf(OMe)3(NCMe)⁺ + OCH3 + 2 e⁻ (X = OMe, methoxo)", "ωB97M-V": 8.84, "PBE0-D3(BJ)": 8.64, "r²SCAN-D4": 8.66, "B2GP-PLYP-D3(BJ)": 8.86}], "agreement": {"margin": 0.05, "all methods": {"on_each_member's_sign": {"agree": 3, "disagree": 0}, "on_each_pair's_order": {"agree": 3, "disagree": 0}}, "PBE0-D3(BJ) against ωB97M-V": {"on_each_member's_sign": {"agree": 3, "disagree": 0}, "on_each_pair's_order": {"agree": 3, "disagree": 0}, "mean_difference": -0.157, "mean_absolute_difference_as_percent_of_the_mean_size": 1.5, "mean_absolute_difference_in_changes_between_members_as_percent_of_their_mean_size": 3.1}, "r²SCAN-D4 against ωB97M-V": {"on_each_member's_sign": {"agree": 3, "disagree": 0}, "on_each_pair's_order": {"agree": 3, "disagree": 0}, "mean_difference": -0.0833, "mean_absolute_difference_as_percent_of_the_mean_size": 0.8, "mean_absolute_difference_in_changes_between_members_as_percent_of_their_mean_size": 4.2}, "B2GP-PLYP-D3(BJ) against ωB97M-V": {"on_each_member's_sign": {"agree": 3, "disagree": 0}, "on_each_pair's_order": {"agree": 3, "disagree": 0}, "mean_difference": 0.0167, "mean_absolute_difference_as_percent_of_the_mean_size": 0.2, "mean_absolute_difference_in_changes_between_members_as_percent_of_their_mean_size": 0.3}, "CCSD(T) against ωB97M-V": {"on_each_member's_sign": {"agree": 2, "disagree": 0}, "on_each_pair's_order": {"agree": 1, "disagree": 0}, "mean_difference": 0.07, "mean_absolute_difference_as_percent_of_the_mean_size": 0.6, "mean_absolute_difference_in_changes_between_members_as_percent_of_their_mean_size": 3.3}}}, {"quantity": "the threshold at 0 K of dissociative attachment, with the electron on what remains, in eV", "methods_and_checks": ["A threshold is the least energy that an electron has to bring for the parts at rest, with no barrier or resonance calculated, and a negative one means that the step gives out energy. Single points in PySCF, in a triple-zeta basis with diffuse functions (quadruple zeta for CCSD(T)), on ωB97X-D3(BJ) structures, with a shared spin–orbit shift and, unless the value is vertical, zero-point energy. A member may never have been made. Each ion has the lowest form that any start reached. Other isomers weren't searched for, and may lie lower. Thresholds of attachment aren't checked against measurements."], "members": [{"member": "e⁻ + HfF4(NCMe) → HfF3(NCMe)⁻ (rearranged) + F (X = F)", "note": "HfF3(NCMe)⁻ has 1 stretched or broken C–C bond (3.96 Å) and 1 new Hf–C contact at a bonding distance (2.25 Å). So this value isn't comparable with an intact ion's.", "ωB97M-V": 3.27, "PBE0-D3(BJ)": 3.41, "r²SCAN-D4": 3.48, "B2GP-PLYP-D3(BJ)": 3.38, "CCSD(T)": 3.34}, {"member": "e⁻ + HfCl4(NCMe) → HfCl3(NCMe)⁻ (rearranged) + Cl (X = Cl)", "note": "HfCl3(NCMe)⁻ has 1 stretched or broken C–C bond (3.83 Å) and 1 new Hf–C contact at a bonding distance (2.22 Å). So this value isn't comparable with an intact ion's. That form came from a start with a ligand already split, which anions with most other ligands didn't have.", "ωB97M-V": 1.34, "PBE0-D3(BJ)": 1.58, "r²SCAN-D4": 1.57, "B2GP-PLYP-D3(BJ)": 1.48, "CCSD(T)": 1.37}, {"member": "e⁻ + Hf(OMe)4(NCMe) → Hf(OMe)3(NCMe)⁻ (rearranged) + OCH3 (X = OMe, methoxo)", "note": "Hf(OMe)3(NCMe)⁻ has 1 stretched or broken C–C bond (4.17 Å) and 1 new Hf–C contact at a bonding distance (2.27 Å). So this value isn't comparable with an intact ion's. That form came from a start with a ligand already split, which anions with most other ligands didn't have.", "ωB97M-V": 1.66, "PBE0-D3(BJ)": 1.78, "r²SCAN-D4": 1.69, "B2GP-PLYP-D3(BJ)": 1.89}], "agreement": {"margin": 0.05, "all methods": {"on_each_member's_sign": {"agree": 3, "disagree": 0}, "on_each_pair's_order": {"agree": 3, "disagree": 0}}, "PBE0-D3(BJ) against ωB97M-V": {"on_each_member's_sign": {"agree": 3, "disagree": 0}, "on_each_pair's_order": {"agree": 3, "disagree": 0}, "mean_difference": 0.167, "mean_absolute_difference_as_percent_of_the_mean_size": 8.0, "mean_absolute_difference_in_changes_between_members_as_percent_of_their_mean_size": 6.2}, "r²SCAN-D4 against ωB97M-V": {"on_each_member's_sign": {"agree": 3, "disagree": 0}, "on_each_pair's_order": {"agree": 3, "disagree": 0}, "mean_difference": 0.157, "mean_absolute_difference_as_percent_of_the_mean_size": 7.5, "mean_absolute_difference_in_changes_between_members_as_percent_of_their_mean_size": 10.4}, "B2GP-PLYP-D3(BJ) against ωB97M-V": {"on_each_member's_sign": {"agree": 3, "disagree": 0}, "on_each_pair's_order": {"agree": 3, "disagree": 0}, "mean_difference": 0.16, "mean_absolute_difference_as_percent_of_the_mean_size": 7.7, "mean_absolute_difference_in_changes_between_members_as_percent_of_their_mean_size": 6.2}, "CCSD(T) against ωB97M-V": {"on_each_member's_sign": {"agree": 2, "disagree": 0}, "on_each_pair's_order": {"agree": 1, "disagree": 0}, "mean_difference": 0.05, "mean_absolute_difference_as_percent_of_the_mean_size": 2.2, "mean_absolute_difference_in_changes_between_members_as_percent_of_their_mean_size": 2.1}}}]}